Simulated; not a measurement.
{"property": "the formation energy and dipole of a step, from a vicinal face", "crystal": "TiN, in the rock salt structure", "terrace": "(100)", "step": "the step along [011]", "vicinal_face": "(5 -1 1)", "PBEsol_sizes_ang": {"terraces' width": 7.44, "step's period": 2.98, "step's height": 2.11}, "series": ["The step along [011] on TiN(100), by the terraces' width", "The step along [011] between (100) terraces, on the (5 -1 1) faces of rock salt crystals, by the crystal"], "method": "Plane-wave PAW DFT in VASP 6.6.1, in r²SCAN+rVV10, PBEsol, RPBE and LDA, with the datasets N and Ti_pv (made for PBE), a cutoff of 500 eV and 0.3 eV of first-order Methfessel–Paxton smearing, from which the energies are extrapolated to none. In rVV10, b is 11.95. PBEsol relaxed the atoms, keeping their symmetry, until no force passed 0.009 eV/Å, with rough real-space projectors and 33 k-points in the whole zone. Each method's energy is a single point on that structure, stretched to the method's own bulk lattice, on 175 k-points in PBEsol and as dense a mesh in the others. Each slab's energy includes a small correction for the truncation of its Ewald sum. The runs have no spin. There is no spin–orbit, zero-point or thermal term. No reconstruction was tried, though some real faces and edges have one.", "definitions": "A vicinal face is a regular staircase of terraces and steps, each one layer high. The step's energy is the face's energy less that of its terraces, for each period or length of step, so it includes the steps' interaction at this spacing. The terraces' part is read from a straight line through the energies of relaxed flat slabs of 4 to 12 layers, whose single points have 1444 k-points, at as many Ti atoms for the area projected on the terrace. That fit, and the mean that gives the terrace's work function, weight the thicker slabs more. The edge can end at different rows of atoms, and 2 such endings are given, from the lowest in PBEsol up. No edge with partly filled rows or swapped atoms was tried. An edge with more or less N has an energy that depends on the chemical potentials. It's given midway between the limits that the pure elements set at 0 K (with N as N₂ gas), and at each limit, though other compounds may narrow that range. The dipole is the fall in the work function from the flat terrace's, times the face's area for each period of step and the vacuum's permittivity, and is positive with its positive end outward. Each slab was cut from the bulk crystal with a centre of inversion, so that its two faces are alike, and no atom is held. Lengths are in Å, and atoms are listed from the outermost in. Neighbours are those within 2.53 Å as cut. An atom's move and the mean change in its distances to them are from the slab as cut. Its d centre is the mean energy of its filled d states, relative to the Fermi level.", "known_errors": "This method missed our check against 13 measured step energies, some of which are free energies at high temperature. r²SCAN+rVV10's median error was 17% (PBEsol 11%, LDA 14%, RPBE 41%), within our mark of 20%, but only 61% of clearly different pairs came in the right order, where we asked for 80%. Its eight values on Cu, Ag, Pt and Pb were all within 20%, and two on TiN(100) within 31%. On Nb(110) it was five times the measured value, whose surface probably held oxygen. Its dipoles were 28% under the measured one on Cu(111), and 76% under on Pt(111). In PBEsol tests, steps' energies on Cu(111), Cu(100), Ru(0001), Mo(110) and Ir(111) stayed within ±1.5% in slabs 16 to 24 Å thick. Al's were up to 17% higher at 18 Å than at 24 Å with a denser k-mesh and wider smearing, and their dipoles were up to 3.5 times as large, or of the other sign. From 24 to 36 Å, four of Al's then stayed within ±3%, though their dipoles still moved by 10 to 28%. One on Ir(110) varied by ±9% from 18 to 30 Å, one on Pb(100) by ±10% from 18 to 24 Å, and one on Pb(111) by ±13% from 18 to 36 Å. On wide terraces of Cu and Ag, a k-mesh 1.7 times as dense each way moved them by 1 to 3%. Relaxing in each method moved those on Cu, Ru, Mo and TiN(100) by at most 0.5%. None of 13 steps found a lower structure when shaken in a cell twice as long.", "endings": [{"ending": "the first, in which the atom with fewest neighbours is N, with 3, and each period has 0.5 more N atoms than the crystal and its terraces would have", "step_energy_meV_per_period": {"r²SCAN+rVV10": 888, "PBEsol": 1114, "RPBE": 899, "LDA": 1193}, "step_energy_meV_per_ang": {"r²SCAN+rVV10": 296.5, "PBEsol": 374.3, "RPBE": 297.1, "LDA": 403.5}, "agreement": "The methods agree on its sign, and their range is 30% of their mean.", "step_energy_at_the_Ti-rich_limit_meV_per_period": {"r²SCAN+rVV10": 1910, "PBEsol": 2086, "RPBE": 1667, "LDA": 2282}, "step_energy_at_the_N-rich_limit_meV_per_period": {"r²SCAN+rVV10": -135, "PBEsol": 143, "RPBE": 132, "LDA": 104}, "changes_in_PBEsol's_energy_per_period_in_numerical_checks": {"a slab about 13 Å thick in place of 18": "-38 meV (3%)", "a k-mesh about 1.25 times as coarse each way": "+2 meV (0%)", "the two flat slabs of the nearest thicknesses in place of the line through all": "+14 meV (1%)"}, "trial_with_spin": "In r²SCAN+rVV10, on the relaxation's k-mesh and begun with 1 μB on each transition-metal atom, the thinner slab kept no moment over 0.05 μB.", "vicinal_face's_surface_energy_J_per_m2": {"r²SCAN+rVV10": 2.347, "PBEsol": 2.23, "RPBE": 1.611, "LDA": 2.483}, "vicinal_face's_work_function_eV": {"r²SCAN+rVV10": 3.95, "PBEsol": 4.0, "RPBE": 3.8, "LDA": 4.28}, "step_dipole_debye_per_period": {"r²SCAN+rVV10": -0.647, "PBEsol": -0.614, "RPBE": -0.646, "LDA": -0.598}, "change_in_PBEsol's_dipole_on_the_thinner_slab": "-0.004 debye (1%)", "in_PBEsol": {"missing_neighbours_per_period_beyond_the_terraces'": 2.0, "fall_in_the_step's_energy_by_relaxation_meV_per_period": 658, "slab": {"face": "(5 -1 1)", "atoms": {"N": 22, "Ti": 21}, "thickness_in_the_terrace's_layers": 8.4, "cell_ang": [[2.978, 0.0, 0.0], [1.489, 7.736, 0.0], [0.0, 0.0, 29.0]], "upper_face's_atoms_that_lack_neighbours": ["N at 2.98 6.64 22.87; 3 neighbours; moved by +0.00 -0.24 -0.14; bonds -8.4%", "Ti at 1.49 5.45 22.50; 5 neighbours; moved by +0.00 +0.01 -0.10; bonds -3.8%; d centre -3.68 eV", "N at 2.98 3.95 22.21; 5 neighbours; moved by +0.00 -0.06 +0.01; bonds +0.5%", "Ti at 1.49 2.62 21.66; 5 neighbours; moved by +0.00 +0.04 -0.13; bonds -2.5%; d centre -3.71 eV", "N at 2.98 1.19 21.41; 5 neighbours; moved by +0.00 +0.05 +0.02; bonds -0.9%"]}}}, {"ending": "the second, in which the atom with fewest neighbours is Ti, with 3, and each period has 0.5 fewer N atoms than the crystal and its terraces would have", "step_energy_meV_per_period": {"r²SCAN+rVV10": 1490, "PBEsol": 1390, "RPBE": 1199, "LDA": 1482}, "step_energy_meV_per_ang": {"r²SCAN+rVV10": 497.5, "PBEsol": 467.0, "RPBE": 396.2, "LDA": 501.3}, "agreement": "The methods agree on its sign, and their range is 21% of their mean.", "step_energy_at_the_Ti-rich_limit_meV_per_period": {"r²SCAN+rVV10": 467, "PBEsol": 419, "RPBE": 432, "LDA": 393}, "step_energy_at_the_N-rich_limit_meV_per_period": {"r²SCAN+rVV10": 2512, "PBEsol": 2362, "RPBE": 1966, "LDA": 2571}, "changes_in_PBEsol's_energy_per_period_in_numerical_checks": {"a slab about 13 Å thick in place of 18": "-12 meV (1%)", "a k-mesh about 1.25 times as coarse each way": "+3 meV (0%)", "the two flat slabs of the nearest thicknesses in place of the line through all": "+13 meV (1%)"}, "trial_with_spin": "In r²SCAN+rVV10, on the relaxation's k-mesh and begun with 1 μB on each transition-metal atom, the thinner slab kept up to 0.52 μB on an atom, and changed in energy by -61 meV for each period of step, with its terrace and all that lies beneath.", "vicinal_face's_surface_energy_J_per_m2": {"r²SCAN+rVV10": 2.761, "PBEsol": 2.422, "RPBE": 1.813, "LDA": 2.687}, "vicinal_face's_work_function_eV": {"r²SCAN+rVV10": 3.34, "PBEsol": 3.28, "RPBE": 3.12, "LDA": 3.51}, "step_dipole_debye_per_period": {"r²SCAN+rVV10": -0.269, "PBEsol": -0.177, "RPBE": -0.214, "LDA": -0.133}, "change_in_PBEsol's_dipole_on_the_thinner_slab": "-0.009 debye (5%)", "in_PBEsol": {"missing_neighbours_per_period_beyond_the_terraces'": 2.0, "fall_in_the_step's_energy_by_relaxation_meV_per_period": 245, "slab": {"face": "(5 -1 1)", "atoms": {"Ti": 22, "N": 21}, "thickness_in_the_terrace's_layers": 8.8, "cell_ang": [[2.978, 0.0, 0.0], [1.489, 7.736, 0.0], [0.0, 0.0, 29.0]], "upper_face's_atoms_that_lack_neighbours": ["Ti at 1.49 6.72 22.83; 3 neighbours; moved by +0.00 -0.16 -0.18; bonds -6.3%; d centre -2.85 eV", "N at 2.98 5.42 22.66; 5 neighbours; moved by +0.00 -0.03 +0.06; bonds -0.9%", "Ti at 1.49 4.03 22.06; 5 neighbours; moved by +0.00 +0.02 -0.14; bonds -1.4%; d centre -3.41 eV", "N at 2.98 2.59 21.86; 5 neighbours; moved by +0.00 +0.01 +0.06; bonds -0.7%", "Ti at 1.49 1.27 21.38; 5 neighbours; moved by +0.00 +0.12 -0.01; bonds -0.5%; d centre -3.35 eV"]}}}], "terrace's_surface_energy_J_per_m2": {"r²SCAN+rVV10": 1.805, "PBEsol": 1.512, "RPBE": 1.045, "LDA": 1.706}, "terrace's_work_function_eV": {"r²SCAN+rVV10": 2.9, "PBEsol": 2.99, "RPBE": 2.78, "LDA": 3.29}, "crystal's_formation_energy_eV_per_formula_unit": {"r²SCAN+rVV10": -4.09, "PBEsol": -3.89, "RPBE": -3.07, "LDA": -4.36}, "bulk_lattices_ang": {"r²SCAN+rVV10": {"a": 4.235}, "PBEsol": {"a": 4.211}, "RPBE": {"a": 4.28}, "LDA": {"a": 4.181}}, "doubts": ["Some of these results are doubtful; see the notes after them."], "notes_on_the_results": {"doubts": ["Of the second ending: The single points leave forces of up to 0.37 eV/Å in r²SCAN+rVV10, so relaxing further in that method would change the energy more than usual. In r²SCAN+rVV10, spin lowers the thinner slab by 61 meV for each period of step, so that method's values, which are without spin, aren't of its lowest state. The other methods weren't tried with spin."]}, "run_times": ["r²SCAN+rVV10 fit of a bulk lattice, in VASP, 2 runs (2 atoms): 189 to 1,588 s each on 16 vCPUs (AMD EPYC).", "PBEsol fit of a bulk lattice, in VASP, 2 runs (2 atoms): 48 to 453 s each on 16 vCPUs (AMD EPYC).", "RPBE fit of a bulk lattice, in VASP, 2 runs (2 atoms): 60 to 341 s each on 16 vCPUs (AMD EPYC).", "LDA fit of a bulk lattice, in VASP, 2 runs (2 atoms): 68 to 409 s each on 16 vCPUs (AMD EPYC).", "PBEsol relaxation of a slab, in VASP, 4 runs (31 to 43 atoms): 284 to 854 s each on 32 vCPUs (AMD EPYC, Intel Xeon).", "r²SCAN+rVV10 single point of a slab, in VASP, 5 runs (31 to 43 atoms): 229 to 4,851 s each on 32 vCPUs (AMD EPYC).", "PBEsol relaxation of a slab, in VASP, 9 runs (8 to 24 atoms): 217 to 1,966 s each on 16 vCPUs (AMD EPYC).", "r²SCAN+rVV10 single point of a slab, in VASP, 9 runs (8 to 24 atoms): 535 to 3,636 s each on 16 vCPUs (AMD EPYC).", "r²SCAN+rVV10 fit of a bond length, in VASP (2 atoms): 509 s on 16 vCPUs (AMD EPYC).", "PBEsol single point of a slab, in VASP, 6 runs (31 to 43 atoms): 478 to 1,398 s each on 32 vCPUs (AMD EPYC, Intel Xeon).", "PBEsol single point of a slab, in VASP, 9 runs (8 to 24 atoms): 178 to 1,937 s each on 16 vCPUs (AMD EPYC).", "PBEsol fit of a bond length, in VASP (2 atoms): 61 s on 16 vCPUs (AMD EPYC).", "RPBE single point of a slab, in VASP, 2 runs (43 atoms): 818 to 1,493 s each on 32 vCPUs (AMD EPYC, Intel Xeon).", "RPBE single point of a slab, in VASP, 9 runs (8 to 24 atoms): 150 to 1,679 s each on 16 vCPUs (AMD EPYC, Intel Xeon).", "RPBE fit of a bond length, in VASP (2 atoms): 78 s on 16 vCPUs (AMD EPYC).", "LDA single point of a slab, in VASP, 2 runs (43 atoms): 1,594 to 3,092 s each on 32 vCPUs (AMD EPYC, Intel Xeon).", "LDA single point of a slab, in VASP, 9 runs (8 to 24 atoms): 160 to 1,466 s each on 16 vCPUs (AMD EPYC, Intel Xeon).", "LDA fit of a bond length, in VASP (2 atoms): 56 s on 16 vCPUs (AMD EPYC)."]}